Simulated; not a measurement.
{"formula": "FeCo2Pt", "space_group": "I-4m2", "property": "plasma frequency and Fermi velocity", "method": {"name": "r²SCAN", "program": "The DFT code and BoltzTraP2 26.3.1", "known_error": "In our tests on 28 metals, its plasma frequencies missed the measured ones by 13% in the median and were mostly too high, most of all in the magnets Fe and FeSn, at 1.7 and 2.6 times the measured."}, "notes": ["BoltzTraP2 interpolated the bands from 330 irreducible k-points. The sums over the Fermi surface are at 300 K, without spin–orbit coupling. The plasma frequency is Drude's, unscreened. All electrons are taken to have one mean free path λ, which isn't calculated. Correlations that make electrons heavier are left out.", "These are the figures of the magnetic order that is given, and can change much with that order.", "The remaining notes are on the crystal's structure and ground state.", "r²SCAN puts the magnetic metals Cr, Fe and Co too low in energy beside many of their compounds, so one that has been made can seem unstable, most of all where that element is among its competing phases.", "r²SCAN can give a metal moments that are too large, or that the real one lacks, and can choose the wrong order."], "values": {"plasma_frequency_eV": 6.24, "rms_fermi_velocity_1e5_m_per_s": 5.17, "resistivity_times_mean_free_path_1e-16_ohm_m2": 8.22, "lowest_plasma_frequency_eV": 5.96, "highest_plasma_frequency_eV": 6.37, "resistivity_times_mean_free_path_along_best_axis_1e-16_ohm_m2": 7.39, "resistivity_times_mean_free_path_along_worst_axis_1e-16_ohm_m2": 10.6, "spin_polarisation_of_current_percent": 48}, "structure": {"cell": {"a": 3.68, "c": 7.323}, "sites": [["Fe", "2a", 0, 0, 0], ["Co", "2b", 0, 0, 0.5], ["Co", "2c", 0, 0.5, 0.25], ["Pt", "2d", 0, 0.5, 0.75]], "relaxed_in": "r²SCAN", "starting_structure": "a calculated one from the Alexandria database"}, "ground_state": {"method": "r²SCAN", "program": "dft", "energy_above_hull_meV_per_atom": 71, "magnetic_order": "ferromagnetic"}, "notes_on_the_results": {"notes": ["The plasma frequency is 6.37 eV in the ab plane and 5.96 along c, with a root mean square of 6.24.", "The resistivity times λ is 7.39 × 10⁻¹⁶ Ω m² in the ab plane and 10.6 along c, with a harmonic mean of 8.22.", "The mean plasma frequency is 5.37 eV for the majority spin and 3.17 eV for the minority spin, which add in squares. In these sums the two spins have 0.13 and 0.56 states per eV and atom, with root-mean-square velocities of 10.2 and 2.92 × 10⁵ m/s. With one relaxation time, the current's spin polarisation is 48%, in favour of the majority spin."]}, "run_times": {"this_property": ["r²SCAN single point with band energies, 3 runs (4 atoms, 4,500 k-points, spin-polarised): from 18 s (bands at 153 k-points) to 22 s (bands at 320 k-points) on 16 vCPUs (AMD EPYC), summing to 62 s.", "BoltzTraP2, band interpolation and Boltzmann transport, 2 runs (4 atoms, 9 bands): 13 s (153 irreducible k-points) and 22 s (330 irreducible k-points) on 4 vCPUs (AMD EPYC).", "Together these used 19 vCPU-minutes."]}}